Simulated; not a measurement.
{"defect": "interstitial H", "place": "1.1 Å from the electrode's outer plane at interface 1", "stack": "amorphous Al₂O₃ between W(110) electrodes", "series": ["Interstitial H, in a stack of amorphous Al₂O₃ between W(110) electrodes, by its depth", "Interstitials at interface 1, in a stack of amorphous Al₂O₃ between W(110) electrodes, by the element", "Interstitial H at the interface, for amorphous Al₂O₃ between electrodes, by the electrode"], "model": "The clean cell has 245 atoms and an area of 114 Å², with sides of 10.4 and 11.0 Å. It repeats the electrode and the oxide with no vacuum, so it's a shorted capacitor with two interfaces, whose outer planes of metal are 18.2 Å apart. The electrode is 5 atomic planes of bcc W(110). It has r²SCAN's lattice. The oxide has its exact formula, with no further oxygen for the electrode. So thin a glass lies partly in layers along the electrodes. The learned potential PET-MAD melted the oxide and cooled it over 19 ps to its bulk's density, with springs that kept the electrode whole and the layers from mixing. r²SCAN took the lowest of 3 such stacks, tried 42 local disturbances on it (none of the last round lowered it by over 0.06 eV), and relaxed its atoms and period. It is one model, and a real interface has many structures. A barrier comes from a straight line through the oxide's inner potentials, extended towards the metal, though in a glass they can bend. ", "method": "Plane-wave PAW DFT, with waves that fade out about a cutoff of 510 eV and end at 561, a shifted 2×2×1 k-mesh and 0.2 eV of Gaussian smearing, extrapolated to none. The meta-GGA r²SCAN relaxed all the atoms. The screened hybrid HSE06, the meta-GGA LAK and the GGA PBEsol are single points on its structures. Each functional's last run had a search for lower electronic states, and a free spin unless a note says otherwise. A hybrid gives the oxide the widest gap of these, and is the least suited to the metal. The learned potential PET-MAD tried it in 14 voids of this region, and relaxed 27 more starts around the best. r²SCAN relaxed 5 of the resulting forms. Before r²SCAN's lowest form was chosen, another learned potential relaxed 64 distortions of the best so far, and r²SCAN relaxed 2 of the new forms that it gave. The lattice is the clean stack's. Every formation energy includes r²SCAN's step to a 4×4×1 mesh, which is +0.02 eV. The oxide's band edges are its bulk's in the same functional, lined up by the potential at its inner atoms. A glass's lie in the tails of its bands. The cell is neutral, so any charge on the defect comes from the electrodes, whose Fermi level sets it. Every value is for this cell's 8.8 × 10¹³ defects per cm², with no correction to a lone defect. Inside the oxide that density favours smaller charges, lowers a positive defect's levels and raises a negative one's. No value has vibrations or temperature.", "known_errors": "Against 10 measured barriers for electrons, in stacks with stoichiometric interfaces, HSE06 was 1.34 eV off on average (42% of their size), mostly too low. That failed our check, as it did no better between like cases than predicting no change. Against 8 measured barriers for electrons, in stacks with oxidised interfaces, HSE06 was 0.80 eV off on average (25% of their size), mostly too low. That failed our check, as it did no better between like cases than predicting no change. A defect's shift of the barrier had the measured sign in 9 of 9 cases in HSE06, as a median over sites, though 7 of those medians were under 0.1 eV. No formation energy or size of a shift was checked. Where this model's barriers differ from a real gate's, a defect inside the oxide can take another charge there, and its energy differs by about its charge times that. In r²SCAN, doubling the cell's area (at one k-point) lowered the formation energies of charged defects inside the oxide by 0.07 to 0.21 eV in HfO₂ (four cases, averaging 3.5% of their mean size) and by 0.4 to 0.5 eV in SiO₂ (three, 23%). It moved two in amorphous Al₂O₃ by −0.1 and +0.7 eV, the second of which had rebuilt the small cell's glass, and two at an interface by up to 0.06 eV. A harder search, from other random starts, agreed within 0.02 eV in 22 of 23 sampled cases, and lowered one O vacancy in a glass by 1.4 eV (23%). Both used only PET-MAD. Further starts from another learned potential lowered 5 of 50 cases by over 0.1 eV, by a median of 0.4 eV (19%) and up to 4.8, and the method says whether this case had those. No search annealed, so a lower form can still be missed, above all in a glass.", "notes": ["The barrier's shift is this form's, and not the defect's in general. In r²SCAN another form, in which no atom has left its site, is 0.14 eV higher, and at this cell's density shifts it by +0.01 eV instead of −0.15.", "In HSE06, LAK and r²SCAN the program warned that some Bader basins are unstable, as they can be in a metal, so those atoms' charges are less sure."], "conventions": "A formation energy exchanges atoms with H₂ molecules. Edges and peaks count from the Fermi level, and the near atoms' places from the defect, with z rising through the oxide from interface 1 to 2. The barrier runs from the Fermi level to the oxide's conduction edge. The bands' shift fades towards a far electrode because the two are shorted. The barrier's shift follows that of the bands back to the nearer interface, and a positive one raises the electrode's effective work function. A peak is one in the density of Kohn–Sham states on the oxide's atoms near the defect, between −5 and +2.8 eV, and isn't a charge transition level. An orbital of both spins that lay wholly on those atoms would count as two states.", "formation_energy_eV": {"HSE06": -0.83, "LAK": -0.71, "r²SCAN": -0.76, "PBEsol": -0.72}, "shift_of_that_barrier_eV": {"HSE06": -0.16, "LAK": -0.17, "r²SCAN": -0.15, "PBEsol": -0.14}, "agreement_of_the_functionals": {"formation_energy": "the same sign in all, with a spread of 0.12 eV, or 16% of its mean size", "shift_of_the_barrier": "the same sign in all, with a spread of 0.03 eV, or 19% of its mean size"}, "relaxed_structure": {"r²SCAN": {"bonds_angstrom": {"H246": {"W70": 1.88, "W69": 2.0, "W74": 2.1}}, "new_bonds_between_host_atoms_angstrom": {"W66–O214": 2.2}, "broken_bonds_angstrom": {"W71–O214": 3.79}, "largest_move_of_a_host_atom_angstrom": {"within 5 Å": 1.66, "beyond": 0.12}, "near_atoms_angstrom": {"H246": [0.0, 0.0, 0.0], "W70": [-1.05, 1.08, -1.13], "W69": [1.62, 0.33, -1.12], "W74": [-0.81, -1.59, -1.1], "O220": [0.18, -2.76, 0.32], "O214": [-0.35, 2.76, 0.24], "Al212": [0.06, 0.01, 2.82], "O117": [-0.99, -1.38, 2.31], "O191": [1.08, 1.53, 2.26], "O232": [-1.22, 2.33], "Al108": [-0.39, 2.52, 1.96], "W73": [1.83, -2.41, -1.09], "O210": [-1.4, 1.26, 2.61], "O84": [-2.54, -2.09, 0.09], "Al153": [2.61, 1.71, 1.06], "Al196": [2.94, -1.13, 1.07], "W57": [0.38, -0.6, -3.34]}}}, "other_minima_without_the_electronic_search": {"r²SCAN": [{"eV_higher": 0.05, "bonded_to": "three W"}, {"eV_higher": 0.14, "bonded_to": "three W"}, {"eV_higher": 0.17, "bonded_to": "three W"}, {"eV_higher": 0.9, "bonded_to": "three W"}]}, "electrons": {"HSE06": {"those_edges_as_the_layer_of_defects_shifts_them_eV": {"valence": -4.07, "conduction": 1.37}, "peaks_that_it_adds_in_that_gap": "none found", "bader_electrons_gained_by_the_electrode": -0.36, "bader_charges": {"H246": -0.48, "W70": 0.31, "W69": -0.18, "W74": 0.63}, "their_changes_from_the_clean_stack": {"W70": 0.1, "W69": 0.0, "W74": 0.13}, "spin_on_the_near_atoms_muB": 0.0, "shift_of_the_oxide's_bands_eV_by_distance_from_that_interface": {"4 Å": -0.11, "7 Å": -0.11, "9 Å": -0.08, "12 Å": -0.07, "14 Å": -0.03}}, "LAK": {"those_edges_as_the_layer_of_defects_shifts_them_eV": {"valence": -3.38, "conduction": 1.1}, "peaks_that_it_adds_in_that_gap": "none found", "bader_electrons_gained_by_the_electrode": -0.4, "bader_charges": {"H246": -0.53, "W70": 0.32, "W69": -0.16, "W74": 0.62}, "their_changes_from_the_clean_stack": {"W70": 0.1, "W69": 0.01, "W74": 0.14}, "spin_on_the_near_atoms_muB": 0.0, "shift_of_the_oxide's_bands_eV_by_distance_from_that_interface": {"4 Å": -0.11, "7 Å": -0.11, "9 Å": -0.09, "12 Å": -0.07, "14 Å": -0.03}}, "r²SCAN": {"those_edges_as_the_layer_of_defects_shifts_them_eV": {"valence": -3.33, "conduction": 1.05}, "peaks_that_it_adds_in_that_gap": "none found", "bader_electrons_gained_by_the_electrode": -0.37, "bader_charges": {"H246": -0.49, "W70": 0.31, "W69": -0.19, "W74": 0.62}, "their_changes_from_the_clean_stack": {"W70": 0.1, "W69": 0.01, "W74": 0.13}, "spin_on_the_near_atoms_muB": 0.0, "shift_of_the_oxide's_bands_eV_by_distance_from_that_interface": {"4 Å": -0.1, "7 Å": -0.1, "9 Å": -0.08, "12 Å": -0.06, "14 Å": -0.03}}, "PBEsol": {"those_edges_as_the_layer_of_defects_shifts_them_eV": {"valence": -2.97, "conduction": 0.65}, "peaks_that_it_adds_in_that_gap": "none found", "bader_electrons_gained_by_the_electrode": -0.32, "bader_charges": {"H246": -0.43, "W70": 0.29, "W69": -0.17, "W74": 0.61}, "their_changes_from_the_clean_stack": {"W70": 0.09, "W69": 0.02, "W74": 0.12}, "spin_on_the_near_atoms_muB": 0.0, "shift_of_the_oxide's_bands_eV_by_distance_from_that_interface": {"4 Å": -0.1, "7 Å": -0.09, "9 Å": -0.07, "12 Å": -0.06, "14 Å": -0.03}}}, "run_times": ["survey of an interstitial's places with the learned potential PET-MAD (246 atoms): 151 s on 16 vCPUs (AMD EPYC).", "search of the defect's forms with the learned potential PET-MAD (246 atoms): 229 s on 16 vCPUs (Intel Xeon).", "relaxation with r²SCAN, 8 runs (245 to 246 atoms): 70 to 487 s each on 16 vCPUs (AMD EPYC, AMD EPYC 9755, Intel Xeon, Intel Xeon 6975P-C).", "single point with r²SCAN, 4 runs (245 to 246 atoms): 157 to 1,051 s each on 32 vCPUs (AMD EPYC, AMD EPYC 9755).", "relaxations with a learned potential, and not DFT (246 atoms): 11 s on one shared H100.", "single point with HSE06 (245 atoms): 130 s on one H200.", "single point with HSE06 (246 atoms): 187 s on one H100.", "single point with LAK, 2 runs (245 to 246 atoms): 641 to 1,135 s each on 32 vCPUs (AMD EPYC, Intel Xeon).", "single point with PBEsol (245 atoms): 184 s on 32 vCPUs (AMD EPYC).", "single point with PBEsol (246 atoms): 24 s on one H100."]}